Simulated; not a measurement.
{"formula": "Ta2Te3S", "space_group": "P-1", "property": "electric field gradients and quadrupole couplings", "method": {"name": "r²SCAN+rVV10", "program": "dft", "known_error": "In our tests on 74 crystals, 83 quadrupole couplings of various elements lay typically 10% from the measured ones, and within 25% four times in five, though small ones can be far off."}, "notes": ["The gradients are for atoms at rest. Vzz is the tensor's principal value of largest size. A coupling is the size of eQVzz/h, for the isotope's tabulated quadrupole moment Q (Stone, IAEA, INDC(NDS)-0833, 2021). A site's number counts its element's sites in the structure's order.", "Spin–orbit coupling is left out, which can move the gradients at and beside Ta and Te. In our tests it moved some heavy elements' by next to nothing, and Bi's in Bi₂Se₃ by over half."], "caution": "Some of these results are doubtful; see the notes after them.", "values": {"sites": {"Ta1": {"Vzz_1e21_V_per_m2": -6.38, "asymmetry": 0.94, "isotope": "181Ta", "quadrupole_coupling_size_MHz": 489, "highest_NQR_line_MHz": 94.9}, "Ta2": {"Vzz_1e21_V_per_m2": 11.5, "asymmetry": 0.42, "isotope": "181Ta", "quadrupole_coupling_size_MHz": 878, "highest_NQR_line_MHz": 185}, "Te1": {"Vzz_1e21_V_per_m2": 2.83, "asymmetry": 0.39}, "Te2": {"Vzz_1e21_V_per_m2": 23.7, "asymmetry": 0.27}, "Te3": {"Vzz_1e21_V_per_m2": 20.5, "asymmetry": 0.11}, "S": {"Vzz_1e21_V_per_m2": -1.2, "asymmetry": 0.62, "Vzz_axis": "at 39° to its shortest bond (to Ta)", "isotope": "33S", "quadrupole_coupling_size_MHz": 2.01, "highest_NQR_line_MHz": 1.07}}}, "structure": {"cell": {"a": 6.996, "b": 7.31, "c": 7.463, "alpha": 79.81, "beta": 117.84, "gamma": 115.18}, "sites": [["Ta", "2i", 0.0264, 0.4908, 0.3048], ["Ta", "2i", 0.4698, 0.5043, 0.6873], ["Te", "2i", 0.1916, 0.1879, 0.4048], ["Te", "2i", 0.2742, 0.7407, 0.0797], ["Te", "2i", 0.2363, 0.27, 0.926], ["S", "2i", 0.2726, 0.7347, 0.5891]], "relaxed_in": "r²SCAN+rVV10", "starting_structure": "a calculated one from the Open Quantum Materials Database"}, "ground_state": {"method": "r²SCAN+rVV10", "program": "dft", "energy_above_hull_meV_per_atom": 51, "magnetic_order": "none"}, "notes_on_the_results": {"notes": ["By Löwdin's projections, S's p orbital along the axis of Vzz holds 1.51 electrons, and the two across it 1.47 each on average. These counts move charge from anions to cations, so they compare only between sites with like neighbours, and to about 0.03 electron. In our tests an imbalance of under 0.2 electron followed the gradient poorly.", "At Ta1, Ta2, Te1, Te2 and Te3, a coarser mesh of k-points may change the gradient by up to a quarter, or by 0.04 × 10²¹ V/m² where it is small.", "Where the asymmetry is near 1, Vzz's sign and axis say little.", "The remaining notes are on the crystal's structure and ground state.", "The crystal's relaxation moved far from the starting structure."]}, "run_times": {"this_property": ["r²SCAN+rVV10 single point with electric field gradients, 2 runs (12 atoms): 19 s (7×7×7 k-mesh) and 43 s (9×9×9 k-mesh) on 16 vCPUs (AMD EPYC).", "r²SCAN+rVV10 single point (12 atoms, 7×7×7 k-mesh): 42 s on 16 vCPUs (AMD EPYC).", "Together these used 28 vCPU-minutes."]}}